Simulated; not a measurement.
{"formula": "C13H10BrN3", "space_group": "P2_1", "property": "refractive index and optical absorption", "method": {"name": "r²SCAN+rVV10 by independent particles, moved to HSE06's gap, without excitons, local fields, phonons or spin–orbit coupling", "program": "dft", "known_error": "In our tests on three crystals of molecules or rare-gas atoms the refractive index was 6 to 9% too high, partly because their relaxed cells are denser than the measured ones."}, "notes": ["Local fields, which are strong in a molecule or a molecular ion, would lower the index most along its bonds, and can halve the birefringence.", "The onsets rest on HSE06's gap, which is too narrow in such crystals, and leave out excitons, which lower a real edge and so take back much of that error, or reverse it. In our two tests, that gap lay 0.3 and 0.4 eV above the measured edge of absorption.", "The remaining notes are on the crystal's structure and ground state.", "In a crystal of molecules, the gap in r²SCAN+rVV10 was typically 35 to 45% narrower than by G₀W₀ in our tests."], "values": {"refractive_index_at_long_wavelengths": 1.9, "electronic_permittivity": 3.62, "refractive_index_at_589_nm": 1.99, "refractive_index_at_589_nm_by_polarisation": {"at 6° from a": 1.66, "along b": 2.12, "nearly perpendicular to the ab plane": 2.14}, "birefringence_at_long_wavelengths": 0.409, "birefringence_at_589_nm": 0.486, "abbe_number": 13, "onset_of_direct_absorption_at_1_per_μm_eV": 3.43, "onset_above_band_gap_eV": 0.23, "onset_of_direct_absorption_at_10_per_μm_eV": 3.51, "direct_absorption_at_589_nm_per_μm": 0, "efficiency_of_an_ideal_solar_cell_0.5_μm_thick_by_direct_absorption_percent": 1.4}, "structure": {"cell": {"a": 3.737, "b": 10.673, "c": 13.642, "beta": 96.97}, "sites": [["C", "2a", 0.0438, 0, 0.1402], ["C", "2a", 0.1011, 0.8807, 0.7175], ["C", "2a", 0.1257, 0.9721, 0.7905], ["C", "2a", 0.1326, 0.3965, 0.9045], ["C", "2a", 0.1545, 0.9637, 0.2376], ["C", "2a", 0.1918, 0.9117, 0.6248], ["C", "2a", 0.2328, 0.0939, 0.77], ["C", "2a", 0.2574, 0.1881, 0.8486], ["C", "2a", 0.3071, 0.0313, 0.6037], ["C", "2a", 0.3234, 0.1228, 0.6761], ["C", "2a", 0.3555, 0.039, 0.3177], ["C", "2a", 0.4132, 0.1659, 0.944], ["C", "2a", 0.4233, 0.2618, 0.0147], ["H", "2a", 0.0052, 0.7875, 0.732], ["H", "2a", 0.0487, 0.9499, 0.8627], ["H", "2a", 0.0925, 0.0875, 0.1048], ["H", "2a", 0.1708, 0.0835, 0.3636], ["H", "2a", 0.3827, 0.0531, 0.5315], ["H", "2a", 0.4153, 0.216, 0.6607], ["H", "2a", 0.54, 0.9796, 0.3654], ["H", "2a", 0.49, 0.6131, 0.7128], ["H", "2a", 0.4489, 0.7449, 0.9105], ["H", "2a", 0.4714, 0.5744, 0.0378], ["N", "2a", 0.0556, 0.8458, 0.2562], ["N", "2a", 0.1204, 0.3052, 0.8299], ["N", "2a", 0.2857, 0.3746, 0.9969], ["Br", "2a", 0.1471, 0.7908, 0.5221]], "relaxed_in": "r²SCAN+rVV10", "starting_structure": "a measured one from the Crystallography Open Database"}, "ground_state": {"method": "r²SCAN+rVV10", "program": "dft", "energy_above_hull_meV_per_atom": 281, "magnetic_order": "none"}, "notes_on_the_results": {"notes": ["Every transition is moved up by 0.68 eV, which makes the least direct gap 3.43 eV, as in HSE06. The band gap in HSE06 is 3.21 eV, and without phonons nothing is absorbed between the two.", "The transition across r²SCAN+rVV10's least direct gap, at Γ, is weak: its Kane energy 2|p|²/m is 0.38 eV, as a mean over polarisations. The first transition at that point whose mean Kane energy is 1 eV or more lies 1.33 eV higher. But absorption is strong just above that gap, so the transition across the least direct gap doesn't describe the edge.", "Some polarisation reaches 1 per μm at 3.43 eV, and at 4.27 eV all of them do, a spread of 0.84 eV. The first polarisation lies at 4° from c and the last at 12° from a, 66° apart. In between, the strongest absorption falls back to 0.88 per μm, at 3.95 eV.", "Up to 10 eV, the mean ε₂, smoothed by 0.1 eV, has 5 peaks, of which the lowest in energy and the most prominent are 2.7 at 3.7 eV, 4.4 at 4.8 eV, 5.2 at 6.1 eV and 1.9 at 9.2 eV.", "The remaining notes are on the crystal's structure and ground state.", "Its volume ends 7% smaller than in the measured structure from which it began. The calculation leaves out thermal and zero-point expansion."]}, "run_times": {"this_property": ["HSE06 single point with band energies (54 atoms, 24 k-points, bands at 4 k-points): 40 s on 32 vCPUs (Intel Xeon).", "r²SCAN+rVV10 single point with independent-particle optics (54 atoms, 32 k-points, 215 bands, k·p interpolation between the k-points): 35 s on 16 vCPUs (AMD EPYC).", "r²SCAN+rVV10 single point with independent-particle optics (54 atoms, 32 k-points, 1 k-point for the optics, 76 empty bands): 72 s on 16 vCPUs (Intel Xeon).", "Together these used 50 vCPU-minutes."]}}